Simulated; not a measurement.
{"defect": "interstitial H", "place": "6.5 Å into the Si from interface 1, the upper (110) face of Si under SiO₂", "stack": "HfO₂/SiO₂ on Si(110)", "series": ["interstitial H in a stack of HfO₂/SiO₂ on Si(110), by its depth at interface 1, the upper (110) face of Si under SiO₂"], "model": "The clean cell has 290 atoms and is 10.9 × 11.5 Å in the plane. It repeats 15 Å of Si, 5 Å of amorphous SiO₂, 10 Å of amorphous HfO₂ and 5 Å of amorphous SiO₂, with no vacuum. The cell is a periodic stack of 15 Å of Si(110), at its own r²SCAN lattice in the plane, and 10 Å of amorphous HfO₂, of about 8.9 g/cm³, with 5 Å of amorphous SiO₂ between them on each side. The channel's two faces have 20 Si–O and 4 Si–H bonds. The film has just enough oxygen to close every shell. The learned potentials NEP89 and PET-MAD melted the film and cooled it over about 160 ps, with restraints that kept the faces' chosen bonds, the layers and a small dipole, and kept it from crystallising. It was chosen from several such quenches for a clean gap and a weak field in the channel, in r²SCAN. r²SCAN made and undid 24 defects in it, to let it settle, and relaxed its atoms and its period. A real interface has many local structures, and this is only one model.", "method": "Plane-wave PAW DFT in our DFT code, with waves that fade out about a cutoff of 510 eV and end at 561, the one k-point (¼, ¼, ¼) and 0.01 eV of Gaussian smearing. The meta-GGA r²SCAN and the screened hybrid HSE06 each relaxed all the atoms, at a fixed lattice. The learned potential PET-MAD, which knows no charge, relaxed 64 starts near this site and proposed 29 forms. Rough neutral single points, and then the relaxed states' orbitals, suggested which charges could be stable with the Fermi level between about -0.2 and 1.4 eV on HSE06's scale below. No charge past ±4 was tried, nor past ±2 in a cell that differs from the clean one only by an O atom or an added H. r²SCAN relaxed the likeliest forms, and some that were built by rule, with the charge +1, 0 or −1. In each charge that it held, it also relaxed any new form among the lowest two that another learned potential found from those forms and 32 or more distortions. That search had two rounds, whose starts and forms are counted together, repeats included. The second had more and other distortions, and handed up to twice as many forms to r²SCAN. HSE06 relaxed the lowest of them and further starts, with the charge +1, 0 or −1. Each charge's lowest state was then solved again, in every functional, with a free spin and a search for lower electronic states. A charge counts only if it stays at the defect. Its periodic images are removed by this study's own solution of Komsa and Pasquarello's model, with a Gaussian charge and a fitted dipole between layers of calculated permittivity, lined up at the far atoms. As a check, HSE06 relaxed each state again in a cell of twice the area, without that search. A layer's band edges are calculated apart, in the same functional on a k-mesh, and lined up by the potential at its inner atoms. They are the bulk material's, and lack a thin layer's confinement, though a monolayer's are those of the lone sheet. A crystal's have r²SCAN's shift from spin–orbit coupling, which nothing else has, and a glass's lie in the tails of its bands. No energy has vibrations or temperature.", "known_errors": "Against 10 measured levels of dangling bonds at Si and SiC under SiO₂, HSE06 was 0.58 eV off on average (28% of the gap). That failed our check, as it did no better between like cases than predicting no change. On Si its +1/0 levels were on average 0.31 eV too low (28%), and its 0/−1 levels 0.13 eV too high (12%). On SiC those of a C adatom over a second-layer C, which may not be the measured centre, were 2.01 eV too high (62%). Against 46 measured levels of main-group defects in bulk crystals, placed in the middle of such stacks' channels, HSE06 gave a value for 43, and was 0.13 eV off on average (7% of the gap). That missed our marks, but beat predicting no change between like cases. Against 24 measured levels of transition metals placed likewise, HSE06 was 0.18 eV off on average (13% of the gap). That passed our check. Against 9 measured levels in insulators, which are less surely assigned, HSE06 gave a value for 7, and was 0.54 eV off on average (8% of the insulator's calculated gap), mostly too low. That missed our marks, but beat predicting no change between like cases. Against 36 measured valence offsets at insulators, HSE06 was 0.73 eV off on average (36% of their size), mostly too low. That missed our marks, but beat predicting no change between like cases. HSE06's isotropic hyperfine couplings were a median of 22% from 9 measured ones. That missed our marks, but beat predicting no change between like cases. This stack's HSE06 barrier for holes from Si into amorphous SiO₂, as a mean over its interfaces, is 0.91 eV (20%) under the median of 4 laboratories' measurements. This stack's HSE06 barrier for holes from amorphous HfO₂ into amorphous SiO₂, as a mean over its interfaces, is 0.26 eV (25%) under the median of 2 laboratories' measurements. This stack's HSE06 barrier for electrons from the valence edge of Si into amorphous SiO₂, as a mean over its interfaces, is 0.33 eV (8%) under the median of 2 laboratories' measurements. A 4×4 k-mesh moved r²SCAN's formation energies of seven defects by up to 0.03 eV (about 1%) in a stack on Si that is 12 Å wide, and a Si vacancy's by 0.18 eV (about 5%) in one of 11 Å. The search for forms had one round unless the method says two, and it can miss a lower one, above all in a glass. After one round, a harder search put some charge over 0.1 eV lower in r²SCAN in 18 of 70 random defects, by 0.55 eV on average (19% of those formation energies) and up to 1.3. After two, a third round did so in 8 of 50 others, by 0.47 eV on average (23% of those formation energies) and up to 1.0. A state with fewer than two unpaired electrons had our DFT code's light search for lower electronic states, and its standard one lowered none of 180 such states. In 139 defects, VASP's r²SCAN levels on the same structures differed by 0.02 eV on average (0.8% of the first layer's HSE06 gap).", "conventions": "Edges, levels and orbitals count from each functional's own valence edge of Si, where that layer comes nearest to the defect. A formation energy has the Fermi level there, and exchanges atoms with H₂ molecules. Atoms keep their numbers in the clean stack. The near atoms' places count from the defect's centre, with z across the layers. Each is at its periodic image nearest that, so a bond may cross the cell's edge. An IAO charge is an atom's charge in our DFT code's intrinsic atomic orbitals. A distortion includes any shift of whole layers against each other, which so small a cell can exaggerate.", "band_edges_eV": {"HSE06": {"Si": {"valence": 0.0, "conduction": 1.13}, "amorphous SiO₂": {"valence": -3.56, "conduction": 3.92}, "amorphous HfO₂": {"valence": -2.87, "conduction": 2.68}}, "HISS": {"Si": {"valence": 0.0, "conduction": 1.41}, "amorphous SiO₂": {"valence": -4.07, "conduction": 4.48}, "amorphous HfO₂": {"valence": -3.26, "conduction": 3.1}}, "TASK": {"Si": {"valence": 0.0, "conduction": 1.0}, "amorphous SiO₂": {"valence": -3.38, "conduction": 5.12}, "amorphous HfO₂": {"valence": -2.62, "conduction": 2.7}}, "r²SCAN": {"Si": {"valence": 0.0, "conduction": 0.76}, "amorphous SiO₂": {"valence": -2.98, "conduction": 3.39}, "amorphous HfO₂": {"valence": -2.38, "conduction": 2.06}}, "G₀W₀ from HSE06, in the bulk crystal, on HSE06's scale, with no like correction to the defect's levels": {"known_error": "G₀W₀'s edges aren't shown to be better than the hybrids'. It has no vertex terms or vibrations, its gap of Si is 1.41 eV, or 26% over the 1.12 measured at room temperature, and a start from r²SCAN made seven crystals' gaps 6 to 15% narrower.", "Si": {"valence": -0.55, "conduction": 0.86}}}, "lowest held charges as the Fermi level rises through the gap of Si": {"HSE06": ["+1", "−1"], "HISS": ["+1", "−1"], "TASK": ["+1", "−1"], "r²SCAN": ["+1", "−1"]}, "charge_transition_levels": [{"charges": "+1/0", "eV": {"HSE06": 0.99, "HISS": 1.25, "TASK": 0.77, "r²SCAN": 0.69}, "against Si": {"in the gap": ["HSE06", "HISS", "TASK", "r²SCAN"]}, "in_HSE06": {"both_charges_can_be_the_lowest": false, "mass_weighted_distortion_angstrom_root_u": 1.1, "from the edges of Si, eV": {"over_valence": 0.99, "under_conduction": 0.14}, "from the edges of amorphous SiO₂, eV": {"over_valence": 4.54, "under_conduction": 2.93}, "from the edges of amorphous HfO₂, eV": {"over_valence": 3.86, "under_conduction": 1.7}, "at the fixed atoms of charge +1": {"vertical_level_eV": 1.06, "relaxation_energy_eV": 0.07}, "at the fixed atoms of charge 0": {"vertical_level_eV": 0.91, "relaxation_energy_eV": 0.08}, "eV in a cell of twice the area": 0.98}}, {"charges": "+1/−1", "eV": {"HSE06": 0.78, "HISS": 1.06, "TASK": 0.63, "r²SCAN": 0.57}, "against Si": {"in the gap": ["HSE06", "HISS", "TASK", "r²SCAN"]}, "in_HSE06": {"both_charges_can_be_the_lowest": true, "mass_weighted_distortion_angstrom_root_u": 5.2, "note": "The two charges differ in their bonds, so the distortion and any relaxation energy include that rebonding, which may have a barrier.", "from the edges of Si, eV": {"over_valence": 0.78, "under_conduction": 0.34}, "from the edges of amorphous SiO₂, eV": {"over_valence": 4.34, "under_conduction": 3.13}, "from the edges of amorphous HfO₂, eV": {"over_valence": 3.66, "under_conduction": 1.9}, "eV in a cell of twice the area": 0.8}}, {"charges": "0/−1", "eV": {"HSE06": 0.58, "HISS": 0.88, "TASK": 0.5, "r²SCAN": 0.44}, "against Si": {"in the gap": ["HSE06", "HISS", "TASK", "r²SCAN"]}, "in_HSE06": {"both_charges_can_be_the_lowest": false, "mass_weighted_distortion_angstrom_root_u": 5.3, "note": "The two charges differ in their bonds, so the distortion and any relaxation energy include that rebonding, which may have a barrier.", "from the edges of Si, eV": {"over_valence": 0.58, "under_conduction": 0.54}, "from the edges of amorphous SiO₂, eV": {"over_valence": 4.14, "under_conduction": 3.34}, "from the edges of amorphous HfO₂, eV": {"over_valence": 3.45, "under_conduction": 2.1}, "at the fixed atoms of charge −1": {"vertical_level_eV": 0.27, "relaxation_energy_eV": 0.32}, "eV in a cell of twice the area": 0.62}}], "U = E(q+1) + E(q−1) − 2E(q), in eV, by q": {"0": {"HSE06": -0.4, "HISS": -0.37, "TASK": -0.27, "r²SCAN": -0.25}}, "charge_states": [{"charge": "+1", "formation_energy_eV": {"HSE06": 0.86, "HISS": 0.68, "r²SCAN": 1.05}, "in_HSE06": {"net_spin_moment_mu_B": 0, "atoms": [{"atom": "H291", "bonds_angstrom": {"Si50": 1.587, "Si51": 1.587}, "bond_angles_degrees": [173.9], "iao_charge": -0.13}, {"atom": "Si50", "bonds_angstrom": {"H291": 1.587, "Si62": 2.33, "Si39": 2.331, "Si49": 2.332}, "bond_angles_degrees": [97.9, 101.9, 102.1, 114.0, 117.9, 118.0], "iao_charge": 0.23, "iao_charge_in_the_clean_stack": 0.0}, {"atom": "Si51", "bonds_angstrom": {"H291": 1.587, "Si61": 2.3, "Si40": 2.308, "Si52": 2.325}, "bond_angles_degrees": [98.8, 101.2, 103.2, 113.1, 117.2, 118.9], "iao_charge": 0.23, "iao_charge_in_the_clean_stack": 0.0}], "new_bonds_angstrom": {"Si50–H291": 1.59, "Si51–H291": 1.59}, "broken_bonds_angstrom": {"Si50–Si51": 3.17}, "largest_move_of_a_host_atom_angstrom": {"within 5 Å": 0.42, "beyond": 0.04}, "localised_orbitals": [{"eV": 1.02, "spin": "both", "filling": 0.0, "share_on_the_near_atoms": 0.54, "largest_shares": {"Si50": 0.14, "Si51": 0.13, "H291": 0.08, "Si53": 0.03}}], "included_correction_for_periodic_images_eV": -0.04, "near_atoms_angstrom": {"H291": [-0.05, 0.02, 0.02], "Si50": [0.92, 1.27, 0.03], "Si51": [-0.89, -1.32, -0.03], "Si61": [-2.14, -1.03, 1.88], "Si49": [-0.7, 2.95, 0.09], "Si39": [2.11, 0.98, -1.96], "Si40": [-2.12, -1.02, -1.96], "Si62": [2.07, 0.99, 2.04], "Si52": [0.74, -2.97, 0.01], "Si73": [-0.75, -1.0, 3.71], "Si25": [-0.62, -1.0, -3.75], "Si76": [0.47, 1.0, 3.8], "Si28": [0.65, 0.99, -3.79], "Si37": [-2.05, 2.89, -1.85], "Si45": [-3.42, 0.96, -1.87], "Si68": [-3.38, 0.95, 1.96], "Si67": [3.4, -0.98, 1.92]}}, "change of HSE06's formation energy in a cell of twice the area, eV": 0.0, "higher_forms_without_the_electronic_search": {"r²SCAN": [{"eV_higher": 0.04, "net_spin_moment_mu_B": 0, "new_bonds_angstrom": {"Si51–H291": 1.58, "Si52–H291": 1.58}, "broken_bonds_angstrom": {"Si51–Si52": 3.15}}, {"eV_higher": 0.08, "net_spin_moment_mu_B": 0, "new_bonds_angstrom": {"Si40–H291": 1.58, "Si51–H291": 1.57}, "broken_bonds_angstrom": {"Si40–Si51": 3.12}}]}}, {"charge": "0", "formation_energy_eV": {"HSE06": 1.84, "HISS": 1.93, "r²SCAN": 1.74}, "in_HSE06": {"net_spin_moment_mu_B": 1, "atoms": [{"atom": "H291", "bonds_angstrom": {"Si51": 1.611, "Si50": 1.642}, "bond_angles_degrees": [178.1], "iao_charge": -0.11}, {"atom": "Si50", "bonds_angstrom": {"H291": 1.642, "Si62": 2.308, "Si39": 2.311, "Si49": 2.311}, "bond_angles_degrees": [98.1, 99.5, 100.8, 114.7, 118.6, 118.7], "iao_charge": 0.06, "iao_charge_in_the_clean_stack": 0.0}, {"atom": "Si51", "bonds_angstrom": {"H291": 1.611, "Si61": 2.286, "Si40": 2.291, "Si52": 2.31}, "bond_angles_degrees": [100.5, 100.8, 102.3, 113.3, 116.8, 118.9], "iao_charge": 0.07, "iao_charge_in_the_clean_stack": 0.0}], "new_bonds_angstrom": {"Si50–H291": 1.64, "Si51–H291": 1.61}, "broken_bonds_angstrom": {"Si50–Si51": 3.25}, "largest_move_of_a_host_atom_angstrom": {"within 5 Å": 0.46, "beyond": 0.05}, "hirshfeld_spins": {"Si50": 0.2, "Si51": 0.17}, "hyperfine_couplings_MHz": [{"atom": "Si51", "isotope": "Si-29", "isotropic": -137.1, "principal_values": [-191.7, -110.0, -109.6]}, {"atom": "Si50", "isotope": "Si-29", "isotropic": -110.5, "principal_values": [-174.9, -78.4, -78.1]}, {"atom": "H291", "isotope": "H-1", "isotropic": -48.2, "principal_values": [-62.2, -62.0, -20.5]}, {"atom": "Si54", "isotope": "Si-29", "isotropic": -35.0, "principal_values": [-37.2, -34.1, -33.7]}], "localised_orbitals": [{"eV": 0.95, "spin": "up", "filling": 1.0, "share_on_the_near_atoms": 0.58, "largest_shares": {"Si50": 0.17, "Si51": 0.14, "H291": 0.09, "Si53": 0.03}}], "included_correction_for_periodic_images_eV": 0.0, "near_atoms_angstrom": {"H291": [0.0, 0.0, 0.0], "Si51": [-0.91, -1.33, -0.04], "Si50": [0.97, 1.32, 0.03], "Si49": [-0.69, 2.94, 0.09], "Si61": [-2.14, -1.04, 1.87], "Si39": [2.12, 1.0, -1.95], "Si52": [0.72, -2.97, 0.01], "Si40": [-2.13, -1.04, -1.95], "Si62": [2.08, 1.0, 2.03], "Si73": [-0.75, -0.99, 3.7], "Si25": [-0.63, -1.0, -3.74], "Si28": [0.66, 0.98, -3.77], "Si76": [0.49, 1.0, 3.8], "Si37": [-2.05, 2.88, -1.83], "Si45": [-3.41, 0.95, -1.87], "Si68": [-3.37, 0.94, 1.96], "Si67": [3.39, -0.97, 1.92]}}, "change of HSE06's formation energy in a cell of twice the area, eV": -0.01, "higher_forms_without_the_electronic_search": {"HSE06": [{"eV_higher": 0.09, "net_spin_moment_mu_B": 1, "new_bonds_angstrom": {"Si61–H291": 1.64}}, {"eV_higher": 0.12, "net_spin_moment_mu_B": 1, "new_bonds_angstrom": {"Si68–H291": 1.66}}], "r²SCAN": [{"eV_higher": 0.08, "net_spin_moment_mu_B": 1, "new_bonds_angstrom": {"Si49–H291": 1.61, "Si50–H291": 1.64}, "broken_bonds_angstrom": {"Si49–Si50": 3.24}}, {"eV_higher": 0.13, "net_spin_moment_mu_B": 1, "new_bonds_angstrom": {"Si61–H291": 1.62}}, {"eV_higher": 0.16, "net_spin_moment_mu_B": 1, "new_bonds_angstrom": {"Si68–H291": 1.64}}, {"eV_higher": 0.22, "net_spin_moment_mu_B": 1, "new_bonds_angstrom": {"Si51–H291": 1.66}}]}}, {"charge": "−1", "formation_energy_eV": {"HSE06": 2.43, "HISS": 2.81, "r²SCAN": 2.18}, "in_HSE06": {"net_spin_moment_mu_B": 0, "atoms": [{"atom": "H291", "bonds_angstrom": {"Si68": 1.674}, "iao_charge": -0.24}], "new_bonds_angstrom": {"Si68–H291": 1.67}, "largest_move_of_a_host_atom_angstrom": {"within 5 Å": 0.4, "beyond": 0.08}, "localised_orbitals": [{"eV": 0.28, "spin": "both", "filling": 1.0, "share_on_the_near_atoms": 0.65, "largest_shares": {"Si82": 0.19, "H291": 0.16, "Si68": 0.07, "Si61": 0.05}}], "included_correction_for_periodic_images_eV": -0.05, "near_atoms_angstrom": {"Si50": [0.69, 0.95, 0.03], "Si51": [-0.64, -1.0, -0.01], "H291": [-2.24, 1.05, 0.22], "Si61": [-2.04, -1.06, 1.83], "Si40": [-2.05, -0.98, -1.87], "Si39": [2.05, 0.96, -1.88], "Si49": [-0.68, 2.87, 0.1], "Si62": [2.02, 0.96, 1.97], "Si52": [0.72, -2.91, 0.0], "Si68": [-3.14, 0.97, 1.63], "Si25": [-0.64, -0.99, -3.73], "Si73": [-0.75, -1.0, 3.72], "Si28": [0.66, 0.98, -3.77], "Si76": [0.5, 0.99, 3.8], "Si37": [-2.05, 2.89, -1.82], "Si45": [-3.4, 0.96, -1.85], "Si67": [3.4, -0.98, 1.94]}}, "change of HSE06's formation energy in a cell of twice the area, eV": 0.02, "higher_forms_without_the_electronic_search": {"r²SCAN": [{"eV_higher": 0.05, "net_spin_moment_mu_B": 0, "new_bonds_angstrom": {"Si56–H291": 1.68}}, {"eV_higher": 0.13, "net_spin_moment_mu_B": 0, "new_bonds_angstrom": {"Si51–H291": 1.72}}]}}], "agreement_of_the_functionals": {"formation_energies_of_one_sign": "3 of 3"}, "run_times": ["r²SCAN relaxation in our DFT code, 32 runs (290 to 291 atoms): 135 to 917 s each on 16 vCPUs (AMD EPYC, AMD EPYC 9755, Intel Xeon, Intel Xeon Platinum 8259CL).", "search of the defect's forms with the learned potential PET-MAD, 2 runs (291 atoms): 311 to 459 s each on 16 vCPUs (AMD EPYC).", "r²SCAN single point with a search for lower states in our DFT code, 4 runs (290 to 291 atoms): 184 to 372 s each on 32 vCPUs (AMD EPYC, Intel Xeon).", "r²SCAN rough single points on the proposed forms in our DFT code, 8 runs (291 atoms): 93 to 318 s each on 16 vCPUs (AMD EPYC, Intel Xeon, Intel Xeon 6975P-C).", "relaxations with a learned potential, and not DFT, 6 runs (291 atoms): 7 to 15 s each on one shared H100.", "HSE06 relaxation in our DFT code (290 atoms): 464 s on 32 vCPUs (AMD EPYC).", "HSE06 single point with a search for lower states in our DFT code (290 atoms): 86 s on one H200.", "HSE06 relaxation in our DFT code, 9 runs (291 to 581 atoms): 22 to 148 s each on one H100.", "HSE06 single point with a search for lower states in our DFT code, 6 runs (291 atoms): 63 to 95 s each on one H100.", "HISS single point with a search for lower states in our DFT code, 3 runs (291 atoms): 82 to 95 s each on one H100.", "HISS single point with a search for lower states in our DFT code (290 atoms): 100 s on one H200.", "TASK single point with a search for lower states in our DFT code, 3 runs (291 atoms): 20 s each on one H100.", "TASK single point with a search for lower states in our DFT code (290 atoms): 185 s on 32 vCPUs (AMD EPYC)."]}